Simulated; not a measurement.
{"formula": "CuWO4", "space_group": "P-1", "property": "the gap in a hybrid made for molecules, with unscreened exchange at long range", "method": {"name": "a long-range corrected hybrid, starting from the crystal as relaxed in r²SCAN", "program": "dft", "settings": {"hybrid": "CAM-B3LYP"}, "run_in": "CAM-B3LYP", "as_run": ["The DFT code calculated the crystal as relaxed in r²SCAN, with no atom moved and in its magnetic order, in CAM-B3LYP, which has 19% exact exchange at short range and 65% at long range, with parameters fitted to molecules."], "in_general": "CAM-B3LYP (Yanai et al., 2004) and LC-ωPBE (Vydrov and Scuseria, 2006) lack a crystal's screening. Spin–orbit coupling and zero-point motion are left out. Allowing for those, in our tests CAM-B3LYP's gaps were 1 to 3 eV too wide in semiconductors and main-group oxides, and LC-ωPBE's 4 to 5, reaching 5 and 7 with partly filled d shells. CAM-B3LYP was within about 1 eV in alkali halides and alkaline-earth fluorides. The DFT code gives the levels and the moments. Our own scripts find the band edges, taking levels between the k-mesh's points from a like hybrid of shorter range."}, "notes": ["The DFT code calculated the crystal as relaxed in r²SCAN, with no atom moved and in its magnetic order, in CAM-B3LYP, which has 19% exact exchange at short range and 65% at long range, with parameters fitted to molecules."], "structure": {"cell": {"a": 4.72, "b": 4.874, "c": 5.874, "alpha": 87.78, "beta": 82.03, "gamma": 86.96}, "sites": [["Cu", "2i", 0.0065, 0.2476, 0.3447], ["W", "2i", 0.4779, 0.2551, 0.8279], ["O", "2i", 0.2348, 0.9036, 0.3806], ["O", "2i", 0.2491, 0.4297, 0.649], ["O", "2i", 0.2832, 0.9485, 0.911], ["O", "2i", 0.2858, 0.4289, 0.1206]], "relaxed_in": "r²SCAN", "starting_structure": "a measured one from the Crystallography Open Database"}, "values": {"band_gap_by_CAM-B3LYP_in_eV": 6.63}, "notes_on_the_results": {"notes": ["Band gap (CAM-B3LYP): 6.63 eV, indirect. The least direct gap is 6.70 eV. That is in the zone of the magnetic cell, which is twice as large as the crystal's primitive cell and folds its bands. r²SCAN's own gap is 1.28 eV, and its least direct gap is 1.30 eV.", "Moments in CAM-B3LYP: Cu 0.78 (0.68 before) μB, with a net moment of 0.00 μB per formula unit."]}, "run_times": {"this_calculation": ["CAM-B3LYP single point (24 atoms, 32 k-points, spin-polarised): 5.0 min on 16 vCPUs (Intel Xeon).", "The DFT code, double-range-separated hybrid single point with band energies (24 atoms, 32 k-points, bands at 5 k-points, spin-polarised): 7.3 min on 16 vCPUs (Intel Xeon).", "Together these used 3.3 vCPU-hours."]}}